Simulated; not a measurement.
{"what": "the F 1s, Ga 2p, Zn 2p and O 1s XPS lines at a defect", "defect": "a vacancy of O", "passivant": "F", "place": "6.6 Å into the amorphous InGaZnO₄ from interface 2, amorphous InGaZnO₄ over amorphous Al₂O₃", "stack": "amorphous Al₂O₃ on amorphous InGaZnO₄", "model": "The clean cell has 270 atoms and is 11.0 × 11.0 Å in the plane. It repeats 14 Å of amorphous InGaZnO₄ and 11 Å of amorphous Al₂O₃, with no vacuum. The periodic stack has 14 Å of amorphous InGaZnO₄ and 11 Å of amorphous Al₂O₃, with two abrupt interfaces and no hydrogen. Both glasses were melted and quenched together, with walls to keep their cations from mixing, on the learned potential NEP89, and then annealed on the learned potential PET-MAD, while a restraint kept the layers from polarising along the normal. This one was chosen from 8 that r²SCAN relaxed, by their energies, gaps, built-in fields and odd coordinations. r²SCAN aged it by keeping whichever of 630 local disturbances lowered it, and relaxed its atoms and its period at a fixed area. The disorder of so small a cell leaves a built-in field of about 0.4 V/nm in the amorphous InGaZnO₄, in r²SCAN. It is one model of many possible local structures.", "method": "XPS binding energies by ΔSCF in VASP 6.6.1, with plane waves to 420 eV and PAW potentials, in the screened hybrid HSE06, the meta-GGA r²SCAN and the GGA PBEsol, each self-consistent. A binding energy is the total energy with one core electron taken from one atom, less the ground state's, with the atoms held. The valence electrons relax about the hole. The hole is spherical and has no spin, and the other core electrons are frozen, so there are no multiplets, spin–orbit splittings, satellites or widths. The structures were relaxed beforehand in our DFT code's HSE06. The runs have the one k-point (¼, ¼, ¼). The electron leaves the cell, and the hole's periodic images are removed by this study's own solution of Komsa and Pasquarello's model, with the layers' calculated optical permittivities. That leaves a lone hole at its nearest interface, with the thick layer on each side going on for ever, and with any layer of under 8.5 Å between them as it is. No layer has free carriers. The defect has the lowest form that a search found near its site, from starts that were built by rule or proposed by learned potentials. It's named as it was built, and its bonds show what it became. Only a few of the added and near atoms have a hole. Most near ones were picked for a bond to an added atom or for the largest change of their potential in our DFT code, so they aren't typical. Each charge has the spin that a search for lower electronic states found in our DFT code, and keeps it with the hole. Of the charges that stayed at the defect, those given are up to three that HSE06 has lowest as the Fermi level crosses the upper half of the gap of amorphous InGaZnO₄, with the one at its top, and the neutral one of a bare O vacancy. None under −4 was tried, and those over +4 only for some impurities and added protons. The defect's own images are removed by that model too, with static permittivities, and its cell is lined up with the clean stack at the far atoms. The PAW files are Al_GW, F, Ga_d, In_d, O and Zn. VASP's warning from BRMIX comes once, as a charged cell's run starts from neutral atoms' densities, and is harmless there. Where mixing didn't settle, a run went on by direct minimisation, and any error from FEXCP is that first try's.", "known_errors": "Against measurements, this study's HSE06 values (r²SCAN's at metals) were off on average by 0.32 eV (28.4%) in 55 shifts of atoms at interfaces or defects (with the right sign in 50 of the 51 of 0.3 eV or more), 0.33 eV (12.1%) in 16 shifts between layers (with the right sign in 16 of the 16 of 0.3 eV or more) and 0.42 eV (42% of a typical shift of 1 eV) in 38 lines counted from another element's or from a metal's Fermi level. Our marks are 25% with nine right signs in ten for each of the first two groups, and 0.5 eV for the third. By those, the first misses. Without GeO₂'s values, whose miss led us to change Ge's PAW file, the first group was 0.29 eV (26.6%) off, and the first misses. 49 more measured values have no calculated one. A measured peak's assignment to a bonding is itself often inferred, and some were measured on another shell, as Ga's and Ge's 3d. Of the shifts in the first two groups, Ga's 6 were 0.39 eV (55%) off, too small; O's 12 were 0.50 eV (32.1%) off. As a test of the frozen core, HSE06's shifts between gas molecules were set against all-electron ΔSCF in PySCF: F 1s was, on average over 9 shifts, 0.05 eV (3%) off, mostly too large; Ga 2p was, on average over 2 shifts, 0.08 eV (5%) too large; Zn 2p was, on average over 2 shifts, 0.07 eV (5%) too small; O 1s was, on average over 15 shifts, 0.02 eV (1%) off. In r²SCAN, a cell of twice the area moved six shifts in three clean stacks by up to 0.04 eV (4% of a shift of 1 eV), and a 4 × 4 mesh of k-points by up to 0.01. A shift between two layers includes this model's interface dipole. Its error can only be judged from the band offsets, which have the functional's own error too. In our DFT code's HSE06 its barrier for holes from amorphous InGaZnO₄ into amorphous Al₂O₃, as a mean over its interfaces, is 1.21 eV (127%) under one laboratory's measurement, and has the opposite sign, so which side's band edge is the higher is probably wrong here. Over this study's defects the size checks average 0.02, 0.03 and 0.07 eV at charges 0, ±1 and ±2 (about 9, 3 and 6% of the initial-state changes), though far-reaching forms have none. At ±3 and ±4, where few have one, the correction for the defect's images averages 0.4 eV (25%). No higher charge has one, so those are the least sure. ", "conventions": "A shift is positive where the binding energy is higher, and counts from a layer's mean line in the clean stack: Ga 2p, Zn 2p and O 1s from that of the amorphous InGaZnO₄ and O 1s from that of the amorphous Al₂O₃. A mean line is that of the layer's regular inner atoms, with their mean initial state and the mean screening of up to three of them. A shift's initial-state part is that of the core's Kohn–Sham level in the ground state, and its final-state part is the rest, which comes from how the hole is screened. Where both layers have an element, each atom's shift counts from the layer in which it lies. No shift between the two layers is given, since this model's interface dipole is probably far from a real stack's. Each binding energy is calculated as a difference from the same line in a gas, and put on an absolute scale by the measured F 1s at 694.23 eV in HF (as given in Huang, J. Chem. Theory Comput., 20, 7990, 2024), Zn 2p₃/₂ at 1029.1 eV in Zn (as given in J. Chem. Phys., 68, 696, 1978) and O 1s at 539.9 eV in H₂O (as given in Huang, J. Chem. Theory Comput., 20, 7990, 2024). A shift uses no measured value. The valence edge of amorphous InGaZnO₄ is its bulk's, at the layer's middle in the clean stack, in each functional's own bands, and a crystal's includes spin–orbit coupling. Its distance from this cell's last filled level is our DFT code's, with r²SCAN's for PBEsol. A measurement from the Fermi level is higher by that level's height over the edge. An IAO charge is an atom's charge in our DFT code's intrinsic atomic orbitals, in HSE06, without the hole. Atoms keep their numbers in the clean stack. A depth counts from the plane that divides two layers, which an interface's own atoms can lie on either side of. Interface 1 is amorphous InGaZnO₄ under amorphous Al₂O₃. Interface 2 is amorphous InGaZnO₄ over amorphous Al₂O₃. Added atoms follow the last. A change is an atom's binding energy with the defect, less its own in the clean stack. Places in Å count from the defect's centre, with z across the layers.", "mean_lines_of_the_clean_stack": [{"line": "Ga 2p", "layer": "amorphous InGaZnO₄", "inner_atoms": 11, "of_which_a_hole_counts_in_the_mean": 3, "shift_eV": "the zero", "Ga 2p binding energy from the valence edge of amorphous InGaZnO₄, less that of gaseous GaCl₃ from the vacuum, eV": {"HSE06": -11.14, "r²SCAN": -10.37, "PBEsol": -10.1}, "standard_deviation_of_their_initial_state_shifts_in_PBEsol_eV": 0.19, "slope_of_the_layer's_initial_state_shifts_along_z_in_PBEsol_eV_per_nm": -0.08, "part of the line that is screening by the other layers, in the continuum model, eV": 0.04}, {"line": "Zn 2p", "layer": "amorphous InGaZnO₄", "inner_atoms": 12, "of_which_a_hole_counts_in_the_mean": 3, "shift_eV": "the zero", "Zn 2p₃/₂ binding energy from the valence edge of amorphous InGaZnO₄, eV": {"HSE06": 1019.09, "r²SCAN": 1019.77, "PBEsol": 1019.91}, "standard_deviation_of_their_initial_state_shifts_in_PBEsol_eV": 0.21, "slope_of_the_layer's_initial_state_shifts_along_z_in_PBEsol_eV_per_nm": -0.08, "part of the line that is screening by the other layers, in the continuum model, eV": 0.03}, {"line": "O 1s", "layer": "amorphous InGaZnO₄", "inner_atoms": 45, "of_which_a_hole_counts_in_the_mean": 3, "shift_eV": "the zero", "O 1s binding energy from the valence edge of amorphous InGaZnO₄, eV": {"HSE06": 527.74, "r²SCAN": 528.57, "PBEsol": 528.93}, "standard_deviation_of_their_initial_state_shifts_in_PBEsol_eV": 0.34, "slope_of_the_layer's_initial_state_shifts_along_z_in_PBEsol_eV_per_nm": -0.08, "part of the line that is screening by the other layers, in the continuum model, eV": 0.02}, {"line": "O 1s", "layer": "amorphous Al₂O₃", "inner_atoms": 40, "of_which_a_hole_counts_in_the_mean": 3, "shift_eV": "the zero", "standard_deviation_of_their_initial_state_shifts_in_PBEsol_eV": 0.42, "slope_of_the_layer's_initial_state_shifts_along_z_in_PBEsol_eV_per_nm": 0.22, "part of the line that is screening by the other layers, in the continuum model, eV": -0.05}], "the_same_atoms_in_the_clean_stack": [{"atom": "Ga17", "place": "5.5 Å into the amorphous InGaZnO₄ from interface 2", "bonds_angstrom": {"O64": 1.81, "O243": 1.862, "O95": 1.902, "O238": 1.98, "O131": 2.269}, "iao_charge": 1.06, "Ga 2p shift, eV": {"HSE06": -0.09, "r²SCAN": -0.09, "PBEsol": -0.09}, "parts_of_PBEsol's_shift_eV": {"initial_state": -0.08, "final_state": -0.01}}, {"atom": "Zn60", "place": "7.1 Å into the amorphous InGaZnO₄ from interface 1", "bonds_angstrom": {"O140": 2.028, "O95": 2.034, "O129": 2.098, "O263": 2.102, "O68": 2.297}, "iao_charge": 1.52, "Zn 2p shift, eV": {"HSE06": 0.34, "r²SCAN": 0.33, "PBEsol": 0.25}, "parts_of_PBEsol's_shift_eV": {"initial_state": 0.15, "final_state": 0.1}}, {"atom": "O258", "place": "6.2 Å into the amorphous InGaZnO₄ from interface 1", "bonds_angstrom": {"Ga13": 1.909, "Zn50": 1.974, "In23": 2.074}, "bond_angles_degrees": [99, 109, 110], "iao_charge": -0.93, "O 1s shift, eV": {"HSE06": -0.23, "r²SCAN": -0.24, "PBEsol": -0.21}, "parts_of_PBEsol's_shift_eV": {"initial_state": -0.28, "final_state": 0.07}}], "with_the_defect": [{"charge": "+1", "net_spin_moment_mu_B": 0, "Fermi levels at which our DFT code's HSE06 has it lowest of the charges that stayed at the defect, in eV over the valence edge of amorphous InGaZnO₄ where that layer comes nearest, in a gap of 2.62 eV": [0.0, 2.62], "place": "6.3 Å into the amorphous InGaZnO₄ from interface 2", "new_bonds_angstrom": {"Ga17–F271": 2.04, "In23–F271": 2.32, "Zn60–F271": 2.19}, "atoms_with_a_hole": [{"atom": "F271", "which": "added", "place": "6.3 Å into the amorphous InGaZnO₄ from interface 2", "bonds_angstrom": {"Ga17": 2.036, "Zn60": 2.187, "In23": 2.317}, "bond_angles_degrees": [93, 114, 151], "iao_charge": -0.56, "F 1s binding energy from the valence edge of amorphous InGaZnO₄, eV": {"HSE06": 682.66, "r²SCAN": 683.54, "PBEsol": 683.61}}, {"atom": "Ga17", "which": "bonded to the added F", "place": "5.3 Å into the amorphous InGaZnO₄ from interface 2", "bonds_angstrom": {"O64": 1.796, "O243": 1.83, "O238": 1.978, "O131": 2.013, "F271": 2.036}, "iao_charge": 1.08, "Ga 2p shift, eV": {"HSE06": 0.51, "r²SCAN": 0.47, "PBEsol": 0.41}, "parts_of_PBEsol's_shift_eV": {"initial_state": 0.36, "final_state": 0.05}, "change_eV": {"HSE06": 0.59, "r²SCAN": 0.56, "PBEsol": 0.5}, "parts_of_PBEsol's_change_eV": {"initial_state": 0.44, "final_state": 0.06}}, {"atom": "Zn60", "which": "bonded to the added F", "place": "7.0 Å into the amorphous InGaZnO₄ from interface 1", "bonds_angstrom": {"O140": 1.98, "O129": 2.058, "O263": 2.085, "O68": 2.169, "F271": 2.187}, "iao_charge": 1.52, "Zn 2p shift, eV": {"HSE06": 0.87, "r²SCAN": 0.85, "PBEsol": 0.72}, "parts_of_PBEsol's_shift_eV": {"initial_state": 0.59, "final_state": 0.13}, "change_eV": {"HSE06": 0.54, "r²SCAN": 0.51, "PBEsol": 0.46}, "parts_of_PBEsol's_change_eV": {"initial_state": 0.43, "final_state": 0.03}}, {"atom": "O258", "which": "2.6 Å from the defect's centre", "place": "6.4 Å into the amorphous InGaZnO₄ from interface 1", "bonds_angstrom": {"Ga13": 1.841, "Zn50": 1.979, "In23": 2.037}, "bond_angles_degrees": [114, 114, 115], "iao_charge": -0.92, "O 1s shift, eV": {"HSE06": 0.52, "r²SCAN": 0.48, "PBEsol": 0.43}, "parts_of_PBEsol's_shift_eV": {"initial_state": 0.23, "final_state": 0.2}, "change_eV": {"HSE06": 0.75, "r²SCAN": 0.72, "PBEsol": 0.65}, "parts_of_PBEsol's_change_eV": {"initial_state": 0.51, "final_state": 0.14}}], "near_atoms_angstrom": {"F271": [0.0, 0.0, 0.0], "Ga17": [1.76, 0.27, -0.99], "Zn60": [-1.52, -1.29, 0.89], "In23": [-1.39, 1.85, -0.03], "Ga13": [0.27, 0.56, 2.46], "O238": [0.49, 0.53, -2.48], "O258": [-0.09, 2.11, 1.52], "O140": [-2.6, 0.37, 0.86], "O64": [2.46, -1.27, -0.38], "O263": [-0.02, -2.73, 0.99], "O243": [2.03, 2.07, -0.81], "O245": [1.92, -0.25, 2.36], "O129": [-0.81, -0.96, 2.8], "O126": [-1.24, -1.81, -2.23], "Ga16": [-1.28, -0.13, -2.91], "O232": [-2.44, 0.87, -1.92], "In29": [2.22, -2.32, 1.35]}, "PBEsol's initial-state changes of the near atoms' lines, with no hole, eV": {"Ga17 2p": 0.44, "Zn60 2p": 0.43, "In23 3d": 0.4, "Ga13 2p": 0.44, "O238 1s": 0.23, "O258 1s": 0.51, "O140 1s": 0.37, "O64 1s": 0.33, "O263 1s": 0.26, "O243 1s": 0.31, "O245 1s": 0.33, "O129 1s": 0.46, "O126 1s": 0.16, "Ga16 2p": 0.25, "O232 1s": 0.35, "In29 3d": 0.25}}], "agreement_of_the_functionals_on_the_changes": {"margin": 0.1, "all methods": {"on_each_atom's_sign": {"agree": 3, "disagree": 0}, "on_each_pair's_order": {"agree": 2, "disagree": 0, "too_close_to_tell": 1}}, "r²SCAN against HSE06": {"on_each_atom's_sign": {"agree": 3, "disagree": 0}, "on_each_pair's_order": {"agree": 2, "disagree": 0, "too_close_to_tell": 1}, "mean_difference": -0.03, "mean_absolute_difference_as_percent_of_the_mean_size": 4.8, "mean_absolute_difference_in_changes_between_atoms_as_percent_of_their_mean_size": 0.0}, "PBEsol against HSE06": {"on_each_atom's_sign": {"agree": 3, "disagree": 0}, "on_each_pair's_order": {"agree": 2, "disagree": 0, "too_close_to_tell": 1}, "mean_difference": -0.09, "mean_absolute_difference_as_percent_of_the_mean_size": 14.4, "mean_absolute_difference_in_changes_between_atoms_as_percent_of_their_mean_size": 9.5}}, "median minutes for one hole on 32 CPUs, with each functional starting from the last one's orbitals": {"PBEsol": 6.1, "r²SCAN": 5.4, "HSE06": 56.7}, "run_times": ["single points of the ground state in VASP, in PBEsol, then r²SCAN, then HSE06, 2 runs (270 atoms): 6,063 to 7,039 s each on 32 vCPUs (AMD EPYC).", "single points with a core hole in VASP, in PBEsol, then r²SCAN, then HSE06, 18 runs (270 atoms): 2,923 to 5,852 s each on 32 vCPUs (AMD EPYC, Intel Xeon)."]}